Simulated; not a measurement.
{"formula": "C12H18Br6", "space_group": "P-1", "property": "electric field gradients and quadrupole couplings", "method": {"name": "r²SCAN+rVV10", "program": "dft", "known_error": "In our tests on 74 crystals, 83 quadrupole couplings of various elements lay typically 10% from the measured ones, and within 25% four times in five, though small ones can be far off."}, "notes": ["The gradients are for atoms at rest. Vzz is the tensor's principal value of largest size. A coupling is the size of eQVzz/h, for the isotope's tabulated quadrupole moment Q (Stone, IAEA, INDC(NDS)-0833, 2021). A site's number counts its element's sites in the structure's order.", "Our tests had no ²H. Where water or a CH₃, NH₃ or NH₄ group turns, a measured coupling is an average, and can be far smaller.", "The remaining notes are on the crystal's structure and ground state.", "In a crystal of molecules, the gap in r²SCAN+rVV10 was typically 35 to 45% narrower than by G₀W₀ in our tests."], "caution": "Some of these results are doubtful; see the notes after them.", "structure": {"cell": {"a": 9.049, "b": 10.493, "c": 10.688, "alpha": 116.58, "beta": 96.9, "gamma": 104.33}, "sites": [["C", "2i", 0.1213, 0.337, 0.3173], ["C", "2i", 0.1783, 0.4292, 0.244], ["C", "2i", 0.1806, 0.1037, 0.4193], ["C", "2i", 0.1899, 0.2669, 0.5148], ["C", "2i", 0.2222, 0.1202, 0.018], ["C", "2i", 0.2397, 0.3678, 0.4494], ["C", "2i", 0.264, 0.9575, 0.1299], ["C", "2i", 0.2898, 0.2754, 0.031], ["C", "2i", 0.3187, 0.4086, 0.1816], ["C", "2i", 0.3325, 0.0992, 0.1212], ["C", "2i", 0.3453, 0.0917, 0.407], ["C", "2i", 0.3447, 0.9602, 0.2644], ["H", "2i", 0.0164, 0.3602, 0.3491], ["H", "2i", 0.0815, 0.2151, 0.2411], ["H", "2i", 0.0789, 0.4059, 0.1587], ["H", "2i", 0.0981, 0.0564, 0.3137], ["H", "2i", 0.1056, 0.1065, 0.039], ["H", "2i", 0.1284, 0.0367, 0.467], ["H", "2i", 0.1388, 0.9346, 0.127], ["H", "2i", 0.2105, 0.5483, 0.3252], ["H", "2i", 0.2051, 0.0333, 0.9061], ["H", "2i", 0.2679, 0.3157, 0.6227], ["H", "2i", 0.2946, 0.8508, 0.2577], ["H", "2i", 0.3535, 0.3621, 0.4277], ["H", "2i", 0.361, 0.1942, 0.2312], ["H", "2i", 0.3973, 0.078, 0.4958], ["H", "2i", 0.4106, 0.4042, 0.2543], ["H", "2i", 0.3998, 0.2852, -0.0018], ["H", "2i", 0.4265, 0.1964, 0.4217], ["H", "2i", 0.4453, 0.1032, 0.0934], ["Br", "2i", 0.0203, 0.7358, 0.4487], ["Br", "2i", 0.146, 0.2828, 0.8811], ["Br", "2i", 0.2555, 0.7759, 0.9521], ["Br", "2i", 0.3013, 0.5837, 0.6022], ["Br", "2i", 0.4317, 0.5992, 0.1861], ["Br", "2i", 0.4294, 0.0189, 0.7286]], "relaxed_in": "r²SCAN+rVV10", "starting_structure": "a measured one from the Crystallography Open Database"}, "values": {"sites": {"C1": {"Vzz_1e21_V_per_m2": -1.06, "asymmetry": 1.0}, "C2": {"Vzz_1e21_V_per_m2": 1.35, "asymmetry": 0.95}, "C3": {"Vzz_1e21_V_per_m2": 1.19, "asymmetry": 0.93}, "C4": {"Vzz_1e21_V_per_m2": 4.35, "asymmetry": 0.4}, "C5": {"Vzz_1e21_V_per_m2": -0.94, "asymmetry": 0.78}, "C6": {"Vzz_1e21_V_per_m2": 4.38, "asymmetry": 0.19}, "C7": {"Vzz_1e21_V_per_m2": 4.06, "asymmetry": 0.21}, "C8": {"Vzz_1e21_V_per_m2": 4.15, "asymmetry": 0.35}, "C9": {"Vzz_1e21_V_per_m2": 4.15, "asymmetry": 0.26}, "C10": {"Vzz_1e21_V_per_m2": 0.92, "asymmetry": 0.99}, "C11": {"Vzz_1e21_V_per_m2": 1.29, "asymmetry": 0.98}, "C12": {"Vzz_1e21_V_per_m2": 4.42, "asymmetry": 0.31}, "H1": {"Vzz_1e21_V_per_m2": 2.67, "asymmetry": 0.03, "isotope": "2H", "quadrupole_coupling_size_MHz": 0.184, "highest_NQR_line_MHz": 0.14}, "H2": {"Vzz_1e21_V_per_m2": 2.77, "asymmetry": 0.04, "isotope": "2H", "quadrupole_coupling_size_MHz": 0.191, "highest_NQR_line_MHz": 0.146}, "H3": {"Vzz_1e21_V_per_m2": 2.68, "asymmetry": 0.04, "isotope": "2H", "quadrupole_coupling_size_MHz": 0.185, "highest_NQR_line_MHz": 0.141}, "H4": {"Vzz_1e21_V_per_m2": 2.77, "asymmetry": 0.05, "isotope": "2H", "quadrupole_coupling_size_MHz": 0.191, "highest_NQR_line_MHz": 0.146}, "H5": {"Vzz_1e21_V_per_m2": 2.74, "asymmetry": 0.02, "isotope": "2H", "quadrupole_coupling_size_MHz": 0.189, "highest_NQR_line_MHz": 0.143}, "H6": {"Vzz_1e21_V_per_m2": 2.71, "asymmetry": 0.04, "isotope": "2H", "quadrupole_coupling_size_MHz": 0.187, "highest_NQR_line_MHz": 0.142}, "H7": {"Vzz_1e21_V_per_m2": 2.65, "asymmetry": 0.02, "isotope": "2H", "quadrupole_coupling_size_MHz": 0.183, "highest_NQR_line_MHz": 0.138}, "H8": {"Vzz_1e21_V_per_m2": 2.74, "asymmetry": 0.05, "isotope": "2H", "quadrupole_coupling_size_MHz": 0.189, "highest_NQR_line_MHz": 0.144}, "H9": {"Vzz_1e21_V_per_m2": 2.71, "asymmetry": 0.02, "isotope": "2H", "quadrupole_coupling_size_MHz": 0.187, "highest_NQR_line_MHz": 0.141}, "H10": {"Vzz_1e21_V_per_m2": 2.62, "asymmetry": 0.01, "isotope": "2H", "quadrupole_coupling_size_MHz": 0.181, "highest_NQR_line_MHz": 0.136}, "H11": {"Vzz_1e21_V_per_m2": 2.66, "asymmetry": 0.02, "isotope": "2H", "quadrupole_coupling_size_MHz": 0.184, "highest_NQR_line_MHz": 0.139}, "H12": {"Vzz_1e21_V_per_m2": 2.68, "asymmetry": 0.02, "isotope": "2H", "quadrupole_coupling_size_MHz": 0.185, "highest_NQR_line_MHz": 0.14}, "H13": {"Vzz_1e21_V_per_m2": 2.78, "asymmetry": 0.06, "isotope": "2H", "quadrupole_coupling_size_MHz": 0.192, "highest_NQR_line_MHz": 0.147}, "H14": {"Vzz_1e21_V_per_m2": 2.7, "asymmetry": 0.04, "isotope": "2H", "quadrupole_coupling_size_MHz": 0.186, "highest_NQR_line_MHz": 0.142}, "H15": {"Vzz_1e21_V_per_m2": 2.65, "asymmetry": 0.02, "isotope": "2H", "quadrupole_coupling_size_MHz": 0.183, "highest_NQR_line_MHz": 0.138}, "H16": {"Vzz_1e21_V_per_m2": 2.64, "asymmetry": 0.02, "isotope": "2H", "quadrupole_coupling_size_MHz": 0.183, "highest_NQR_line_MHz": 0.138}, "H17": {"Vzz_1e21_V_per_m2": 2.73, "asymmetry": 0.05, "isotope": "2H", "quadrupole_coupling_size_MHz": 0.188, "highest_NQR_line_MHz": 0.144}, "H18": {"Vzz_1e21_V_per_m2": 2.66, "asymmetry": 0.03, "isotope": "2H", "quadrupole_coupling_size_MHz": 0.184, "highest_NQR_line_MHz": 0.139}, "Br1": {"Vzz_1e21_V_per_m2": 71.7, "asymmetry": 0.01, "Vzz_axis": "towards a neighbouring C", "isotope": "79Br", "quadrupole_coupling_size_MHz": 535, "highest_NQR_line_MHz": 268}, "Br2": {"Vzz_1e21_V_per_m2": 71.9, "asymmetry": 0.02, "Vzz_axis": "towards a neighbouring C", "isotope": "79Br", "quadrupole_coupling_size_MHz": 537, "highest_NQR_line_MHz": 268}, "Br3": {"Vzz_1e21_V_per_m2": 73.1, "asymmetry": 0.0, "Vzz_axis": "towards a neighbouring C", "isotope": "79Br", "quadrupole_coupling_size_MHz": 545, "highest_NQR_line_MHz": 273}, "Br4": {"Vzz_1e21_V_per_m2": 69.6, "asymmetry": 0.05, "Vzz_axis": "towards a neighbouring C", "isotope": "79Br", "quadrupole_coupling_size_MHz": 519, "highest_NQR_line_MHz": 260}, "Br5": {"Vzz_1e21_V_per_m2": 73.2, "asymmetry": 0.01, "Vzz_axis": "towards a neighbouring C", "isotope": "79Br", "quadrupole_coupling_size_MHz": 546, "highest_NQR_line_MHz": 273}, "Br6": {"Vzz_1e21_V_per_m2": 70.9, "asymmetry": 0.02, "Vzz_axis": "towards a neighbouring C", "isotope": "79Br", "quadrupole_coupling_size_MHz": 529, "highest_NQR_line_MHz": 264}}}, "ground_state": {"method": "r²SCAN+rVV10", "program": "dft", "energy_above_hull_meV_per_atom": 74, "magnetic_order": "none"}, "notes_on_the_results": {"notes": ["By Löwdin's projections, Br2's p orbital along the axis of Vzz holds 1.24 electrons, and the two across it 1.96 each on average; Br3's p orbital along the axis of Vzz holds 1.23 electrons, and the two across it 1.96 each on average; Br5's p orbital along the axis of Vzz holds 1.23 electrons, and the two across it 1.96 each on average. These counts move charge from anions to cations, so they compare only between sites with like neighbours, and to about 0.03 electron. In our tests such counts followed large changes of a gradient, but not always those of about 10%.", "Where the asymmetry is near 1, Vzz's sign and axis say little."]}, "run_times": {"this_property": ["r²SCAN+rVV10 single point with electric field gradients (72 atoms, 60 k-points): 21 s on 16 vCPUs (AMD EPYC).", "r²SCAN+rVV10 single point (72 atoms, 60 k-points): 55 s on 16 vCPUs (Intel Xeon).", "Together these used 20 vCPU-minutes."]}}